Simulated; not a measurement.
{"formula": "CuH", "space_group": "P6_3mc", "property": "relaxed structure and formation energy", "method": {"name": "r²SCAN", "program": "dft", "known_error": "On compounds other than oxides and halides in our tests, it missed measured formation enthalpies by 0.06 eV per atom and volumes by 1.6% on average. Its competing phases and elements may have used any of our builds. Put on one zero, their energies agreed within 0.13 meV per atom in nine of ten, but about one magnetic run in fifty ended in another state."}, "notes": ["A learned potential took the relaxation's first steps, and DFT finished it. No distortion of lower symmetry was looked for, except any that an order of spins or orbitals brings, so the crystal may be unstable against one.", "The hull is built from a list of measured and predicted phases of these elements, in the same method. Most of those were relaxed by a learned potential and then loosely by DFT, which in a few left the potential's cell as it was.", "In our tests the cohesive energies of 22 transition metals missed by 0.4 eV per atom on average, and a compound carries its elements' errors in proportion.", "The formation energy leaves out zero-point energy, which matters with so much hydrogen.", "The formation energy is relative to fcc Cu and H₂ molecules."], "caution": "Some of these results are doubtful; see the notes after them.", "values": {"formation_energy_eV_per_atom": 0.116, "energy_above_hull_meV_per_atom": 116, "cohesive_energy_eV_per_atom": 3.0, "band_gap_eV": 0.74, "gap_is_direct": false, "least_direct_gap_eV": 1.69, "density_g_per_cm3": 6.81, "volume_Å3_per_atom": 7.87, "magnetic_order": "none", "dimensions_of_bonding": 3, "is_polar": true, "nearest_neighbours_Å": {"Cu–H": 1.72}, "neighbours": {"Cu": "4 H (3 at 1.72 and 1 at 1.73 Å) and 12 Cu (6 at 2.80 and 6 at 2.83 Å) [CuH₄ tetrahedron]", "H": "4 Cu (3 at 1.72 and 1 at 1.73 Å)"}, "lowest_mixture_of_other_formulas": [{"formula": "Cu", "share_of_atoms": 0.5}, {"formula": "H2", "share_of_atoms": 0.5}], "energy_above_that_mixture_meV_per_atom": 116}, "measured": ["Measured at an unlisted temperature: a = 2.893 Å and c = 4.614 Å (Wyckoff, Crystal Structures, volume 1, 1963; COD 9008866). The relaxed volume is 5.9% smaller. In the measured cell, the relaxed fractional coordinates put every atom within 0.02 Å of its measured place.", "The measured bulk modulus is 72 GPa, from a Murnaghan equation of state (quoted by Donnerer et al., The Journal of Chemical Physics, 2013).", "Measured: density 6.38 g/cm³ (298 K).", "Measured: density 6.41 g/cm³ (wurtzite).", "Measured: density 6.39 g/cm³ (wurtzite).", "Measured: formation enthalpy 5.1 kcal/mol (298 K).", "Measured: formation enthalpy 5.1 kcal/mol, or 0.111 eV/atom (298 K).", "Measured: volume 8.36 Å³/atom (diffraction)."], "structure": {"cell": {"a": 2.83, "c": 4.539}, "sites": [["Cu", "2b", "1/3", "2/3", 0], ["H", "2b", "1/3", "2/3", 0.3802]], "relaxed_in": "r²SCAN", "before_relaxation": {"source": "a measured one from the Crystallography Open Database", "space_group": "P6_3mc", "cell": {"a": 2.893, "c": 4.614}, "sites": [["Cu", "2b", "1/3", "2/3", 0], ["H", "2b", "1/3", "2/3", 0.385]]}}, "notes_on_the_results": {"notes": ["Its volume ends 6% smaller than in the measured structure from which it began, which is beyond the usual error.", "Through its 4 H, Cu shares corners with 12 Cu (Cu–H–Cu 108 to 111°).", "Learned potentials relaxed some other structures of this formula and put them higher, and DFT didn't calculate them, so one may still be lower. The nearest is in space group P-3m1, and is estimated to lie about 50 meV per atom higher.", "The relaxed crystal is itself among the listed phases, one from the Materials Project, and the Materials Project or the COD lists a sample in its space group.", "No moments survive from a start with parallel spins.", "The band gap is indirect, from a point near k = (0.24, 0.24, 0) to Γ. The least direct gap lies at a point near k = (0.33, 0.32, 0). Here k is in the reciprocal axes of the conventional cell.", "At its size, the gap in r²SCAN is typically 20 to 40% too narrow, by our tests, and can be under half the real one."]}, "run_times": {"relaxation_and_ground_state": ["r²SCAN single point, 3 runs (4 atoms): from 3 s (320 k-points, spin-polarised) to 3 s (1,352 k-points) on 4 vCPUs (AMD EPYC), summing to 9 s.", "r²SCAN relaxation (4 atoms, 726 k-points, 7 steps): 4 s on 4 vCPUs (AMD EPYC).", "r²SCAN single point with band energies, 5 runs (4 atoms, 847 k-points): from 2 s (bands at 14 k-points) to 4 s (bands at 301 k-points) on 4 vCPUs (AMD EPYC), summing to 15 s.", "Together these used 1.9 vCPU-minutes."]}}